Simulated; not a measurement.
{"formula": "Rb2KHTe", "space_group": "P4/mmm", "property": "effective masses", "method": {"name": "r²SCAN+rVV10 without spin–orbit coupling or phonons, as the bare bands' conductivity masses, averaged over each edge's carriers at 300 K", "program": "The DFT code and BoltzTraP2 26.3.1", "known_error": "In our tests against HSE06 with spin–orbit coupling, r²SCAN's mean masses were 8% off for the electrons of 12 semiconductors and 13% off for the holes of nine, which were mostly too light."}, "notes": ["A carrier's mass is the harmonic mean over directions.", "The distance to the next band is the least at one k-point, among the states within 0.1 eV of the edge.", "Spin–orbit coupling on its heavy atoms can change the masses markedly.", "The remaining notes are on the crystal's structure and ground state.", "The gap in r²SCAN+rVV10 is typically 20 to 30% too narrow, by our tests.", "With spin–orbit coupling a gap in r²SCAN+rVV10 is usually too narrow, so it needn't be nearer the real one than the gap without."], "values": {"electron_mass_mₑ": 0.46, "electron_masses_by_direction_mₑ": {"in the ab plane": 0.45, "along c": 0.48}, "electron_density_of_states_mass_mₑ": 0.45, "effective_density_of_conduction_states_at_300_K_per_cm3": 7.7e+18, "conduction_bottom_at": "A", "distance_to_the_next_conduction_band_eV": 0.49, "hole_mass_mₑ": 1.0, "hole_masses_by_direction_mₑ": {"in the ab plane": 2.8, "along c": 0.46}, "hole_density_of_states_mass_mₑ": 1.4, "effective_density_of_valence_states_at_300_K_per_cm3": 4.1e+19, "valence_top_at": "Γ", "distance_to_the_next_valence_band_eV": 0.05}, "structure": {"cell": {"a": 5.505, "c": 5.4}, "sites": [["Rb", "2e", 0, 0.5, 0.5], ["K", "1a", 0, 0, 0], ["H", "1b", 0, 0, 0.5], ["Te", "1c", 0.5, 0.5, 0]], "relaxed_in": "r²SCAN+rVV10", "starting_structure": "a calculated one from the Alexandria database"}, "ground_state": {"method": "r²SCAN+rVV10", "program": "dft", "energy_above_hull_meV_per_atom": 8, "magnetic_order": "none"}, "run_times": {"this_property": ["r²SCAN+rVV10 single point with band energies, 3 runs (5 atoms, 48 k-points): from 5 s (bands at 45 k-points) to 23 s (bands at 75 k-points) on 4 vCPUs (Intel Xeon), summing to 41 s.", "r²SCAN+rVV10 single point with band energies, 3 runs (5 atoms, 48 k-points): from 3 s to 8 s (both of those: bands at 320 k-points) on 16 vCPUs, summing to 19 s.", "BoltzTraP2, band interpolation and Boltzmann transport (5 atoms, 6 bands, 434 irreducible k-points): 12 s on 4 vCPUs (Intel Xeon).", "Together these used 8.6 vCPU-minutes."]}}